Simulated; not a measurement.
{"formula": "MnP2O7", "space_group": "P-1", "property": "surface energy and band edges", "of": {"face": "(0 1 -1)", "termination": "half a plane of O, with P at 1.50 Å, half a plane of O at 1.73 Å and 2 O at 2.12 Å beneath it as cut"}, "method": {"name": "r²SCAN+U (U = 1.7 eV on Mn) on a slab, with HSE06 for the band edges that are marked so", "program": "dft"}, "notes": ["The cut isn't flat, but goes round some atoms.", "The cut breaks 4.3 Mn–O (1.88 Å) bonds per nm², for the two new faces together.", "With a U, the d or f electrons at a face may have several states, and no other was sought.", "The slab is bare and stoichiometric. A learned potential (PET-OMat) chose its cut and starting positions, from which r²SCAN+U relaxed it, with its middle held.", "The remaining notes are on the crystal's structure and ground state.", "In our tests on oxides, the gap in r²SCAN with a U missed measured ones by 0.5 eV on average, and was about as often too wide as too narrow.", "r²SCAN+U can choose the wrong magnetic order, or give one to a crystal that really has none."], "caution": "Some of these results are doubtful; see the notes after them.", "values": {"surface_energy_J_per_m2": null, "ionisation_energy_eV": null, "electron_affinity_eV": null}, "structure": {"cell": {"a": 4.684, "b": 6.744, "c": 7.778, "alpha": 91.31, "beta": 92.82, "gamma": 105.45}, "sites": [["Mn", "1a", 0, 0, 0], ["Mn", "1h", 0.5, 0.5, 0.5], ["P", "2i", 0.0229, 0.6378, 0.2616], ["P", "2i", 0.3886, 0.7544, 0.8109], ["O", "2i", 0.1231, 0.8289, 0.1579], ["O", "2i", 0.1452, 0.3331, 0.5816], ["O", "2i", 0.1929, 0.534, 0.864], ["O", "2i", 0.2045, 0.9081, 0.8236], ["O", "2i", 0.2954, 0.5626, 0.3047], ["O", "2i", 0.3448, 0.2093, 0.0618], ["O", "2i", 0.4548, 0.7344, 0.622]], "relaxed_in": "r²SCAN+U (U = 1.7 eV on Mn)", "starting_structure": "a calculated one from the Materials Project", "slab": {"atoms": 120, "thickness_A": 30.5, "surface_cell": {"a": 4.68, "b": 10.18, "gamma": 102.4}}}, "ground_state": {"method": "r²SCAN+U", "program": "dft", "energy_above_hull_meV_per_atom": 0, "magnetic_order": "antiferromagnetic"}, "notes_on_the_results": {"notes": ["The slab, or the cell that it's set against, may not have kept the crystal's state of spins and orbitals, since the slab has under a quarter of that cell's gap. So its figures are unreliable, and none is given as a value."], "on_the_method": {"known_error": "None applies, since it gives no value."}}, "run_times": {"this_property": ["The learned potential PET-OMat, first guess at the structure, which DFT may not use (40 atoms): 12 s on 4 vCPUs (Intel Xeon).", "The learned potential PET-OMat, screening and relaxations of candidate slabs, 6 runs: from 9 s (at most 96 atoms) to 25 min (at most 200 atoms, 10 faces) on 16 vCPUs (AMD EPYC), summing to 44 min.", "r²SCAN+U relaxation in a fixed cell, 7 runs (spin-polarised, cell with vacuum): from 2.1 min (80 atoms, 8 k-points, 9 steps) to 27 min (120 atoms, 32 k-points, 6 steps) on 16 vCPUs, summing to 60 min.", "r²SCAN+U single point, 11 runs (spin-polarised): from 25 s (40 atoms, 81 k-points) to 6.9 min (80 atoms, 72 k-points, cell with vacuum) on 16 vCPUs, summing to 28 min.", "r²SCAN+U single point (120 atoms, 72 k-points, spin-polarised, cell with vacuum): 8.0 min on 32 vCPUs (AMD EPYC).", "r²SCAN+U single point with band energies (120 atoms, 72 k-points, bands at 22 k-points, spin-polarised, cell with vacuum): 26 min on 32 vCPUs (Intel Xeon).", "r²SCAN+U single point with band energies, 3 runs (spin-polarised): from 10 s (40 atoms, 20 k-points, bands at 1 k-point) to 8.6 min (200 atoms, 9 k-points, bands at 14 k-points, cell with vacuum) on 16 vCPUs (AMD EPYC), summing to 17 min.", "HSE06 single point with band energies (40 atoms, 20 k-points, bands at 3 k-points, spin-polarised): 42 s on 16 vCPUs (AMD EPYC).", "HSE06 single point, 3 runs (spin-polarised, cell with vacuum): from 7.1 min (80 atoms, 10 k-points) to 13 min (120 atoms, 4 k-points) on 16 vCPUs (AMD EPYC), summing to 32 min.", "Together these used 66 vCPU-hours.", "These runs were for 3 cuts of its faces together."]}}